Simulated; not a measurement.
{"formula": "TiGe2O6", "space_group": "C2/c", "property": "spin–orbit splittings at the band edges", "method": {"name": "r²SCAN with spin–orbit coupling", "program": "dft", "known_error": "In our tests on 11 semiconductors with no atom heavier than tellurium, r²SCAN's split-off energies were typically 5% under the measured ones (in Carrier and Wei, arXiv:cond-mat/0403409), while its gaps are usually too narrow, and its spin splittings have had only one test against measurement (Sakano et al., arXiv:1205.3005)."}, "notes": ["The bands, and so the gap, were made self-consistent with spin–orbit coupling, with no atom moved.", "The crystal has an inversion, which with time reversal keeps every level twofold, so no band's spins are split.", "Coordinates of k are in the reciprocal axes of the conventional cell.", "The remaining notes are on the crystal's structure and ground state.", "In a wide-gap oxide of Ti, V, Nb, Ta, Mo or W, the gap in r²SCAN is typically 0 to 15% below the measured edge of absorption, by our tests."], "structure": {"cell": {"a": 9.968, "b": 8.891, "c": 5.554, "beta": 109.84}, "sites": [["Ti", "4e", 0, 0.102, 0.25], ["Ge", "8f", 0.2049, 0.4139, 0.2571], ["O", "8f", 0.1075, 0.0681, 0.6252], ["O", "8f", 0.1346, 0.4769, 0.9444], ["O", "8f", 0.1418, 0.23, 0.2447]], "relaxed_in": "r²SCAN", "starting_structure": "a calculated one from the Alexandria database"}, "values": {"r²SCAN_gap_without_the_coupling_eV": 3.81, "r²SCAN_gap_with_the_coupling_eV": 3.81, "valence_top_at": "zone-boundary point k = (1, 0, 0)", "conduction_bottom_at": "near k = (0, 0.62, 0)", "valence_spin_splitting_meV": 0, "valence_spin_splitting_coefficient_α_eV_Å": 0, "conduction_spin_splitting_meV": 0, "conduction_spin_splitting_coefficient_α_eV_Å": 0}, "ground_state": {"method": "r²SCAN", "program": "dft", "energy_above_hull_meV_per_atom": 51, "magnetic_order": "none"}, "notes_on_the_results": {"notes": ["Without the coupling, neither edge is a threefold level that lies clear of the other bands, so no split-off energy is given."]}, "run_times": {"this_property": ["r²SCAN+SOC single point with band energies (18 atoms, 36 k-points, with a search for the band edges): 3.3 min on 16 vCPUs (AMD EPYC)."]}}